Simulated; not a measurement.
{"formula": "Ba2RhTaO6", "space_group": "Fm-3m", "property": "spin–orbit splittings at the band edges", "method": {"name": "r²SCAN with spin–orbit coupling", "program": "dft", "known_error": "In our tests on 11 semiconductors with no atom heavier than tellurium, r²SCAN's split-off energies were typically 5% under the measured ones (in Carrier and Wei, arXiv:cond-mat/0403409), while its gaps are usually too narrow, and its spin splittings have had only one test against measurement (Sakano et al., arXiv:1205.3005)."}, "notes": ["The bands, and so the gap, were made self-consistent with spin–orbit coupling, with no atom moved.", "The crystal has an inversion, which with time reversal keeps every level twofold, so no band's spins are split.", "The remaining notes are on the crystal's structure and ground state.", "In our tests on compounds of Rh, Ir, Pd, Pt or Au with oxygen or a halogen, the gap in r²SCAN was typically 30 to 50% narrower than HSE06's, which may itself be too wide."], "caution": "The crystal's structure or ground state is in some doubt; see the notes after the results.", "structure": {"cell": {"a": 8.101}, "sites": [["Ba", "8c", 0.25, 0.25, 0.25], ["Rh", "4a", 0, 0, 0], ["Ta", "4b", 0.5, 0.5, 0.5], ["O", "24e", 0.2546, 0, 0]], "relaxed_in": "r²SCAN", "starting_structure": "a calculated one from the Alexandria database"}, "values": {"r²SCAN_gap_without_the_coupling_eV": 1.53, "r²SCAN_gap_with_the_coupling_eV": 1.48, "valence_top_at": "X", "conduction_bottom_at": "Γ", "valence_spin_splitting_meV": 0, "valence_spin_splitting_coefficient_α_eV_Å": 0, "conduction_spin_splitting_meV": 0, "conduction_spin_splitting_coefficient_α_eV_Å": 0}, "ground_state": {"method": "r²SCAN", "program": "dft", "energy_above_hull_meV_per_atom": 17, "magnetic_order": "none"}, "notes_on_the_results": {"notes": ["Without the coupling, neither edge is a threefold level that lies clear of the other bands, so no split-off energy is given.", "The remaining notes are on the crystal's structure and ground state.", "The crystal lies 17 meV per atom above another structure of this formula, one built by analogy with a form of Ba₂CrTaO₆, in space group P6_3/mmc."]}, "run_times": {"this_property": ["r²SCAN+SOC single point with band energies (10 atoms, 4×4×4 k-mesh, with a search for the band edges over many further k-points): 5 s on 16 vCPUs (AMD EPYC)."]}}